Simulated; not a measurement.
{"formula": "Ca4MgGa", "space_group": "C2/c", "property": "relaxed structure and formation energy", "method": {"name": "r²SCAN", "program": "dft", "known_error": "On alloys and other crystals with few anions or none in our tests, it missed measured formation enthalpies by 0.05 eV per atom and volumes by 1.5% on average. Its competing phases and elements may have used any of our builds. Put on one zero, their energies agreed within 0.13 meV per atom in nine of ten, but about one magnetic run in fifty ended in another state."}, "notes": ["A learned potential took the relaxation's first steps, and DFT finished it. No distortion of lower symmetry was looked for, except any that an order of spins or orbitals brings, so the crystal may be unstable against one.", "The hull is built from a list of measured and predicted phases of these elements, in the same method. Most of those were relaxed by a learned potential and then loosely by DFT, which in a few left the potential's cell as it was.", "The states at the Fermi level are averaged over about 0.1 eV.", "A label such as Ca1 counts that element's sites, in the structure's order.", "The formation energy is relative to fcc Ca, hcp Mg and α-Ga.", "Our list of phases has no other structure of this formula, so none was compared."], "structure": {"cell": {"a": 9.487, "b": 14.136, "c": 6.442, "beta": 108.7}, "sites": [["Ca", "8f", 0.1066, 0.1717, 0.0535], ["Ca", "8f", 0.2166, 0.4195, 0.3682], ["Mg", "4e", 0, 0.6231, 0.25], ["Ga", "4e", 0, 0.9999, 0.25]], "relaxed_in": "r²SCAN", "before_relaxation": {"source": "a calculated one from the Alexandria database", "space_group": "C2/c", "cell": {"a": 9.532, "b": 14.248, "c": 6.337, "beta": 109.32}, "sites": [["Ca", "8f", 0.1081, 0.1742, 0.057], ["Ca", "8f", 0.2132, 0.4194, 0.3617], ["Mg", "4e", 0, 0.6215, 0.25], ["Ga", "4e", 0, 0.9999, 0.25]]}}, "values": {"formation_energy_eV_per_atom": -0.176, "energy_above_hull_meV_per_atom": 71, "cohesive_energy_eV_per_atom": 2.32, "band_gap_eV": 0.0, "states_at_fermi_level_per_eV_per_atom": 1.0, "unenhanced_sommerfeld_coefficient_mJ_per_K2_per_mol_of_atoms": 2.35, "density_g_per_cm3": 2.06, "volume_Å3_per_atom": 34.1, "magnetic_order": "none", "dimensions_of_bonding": 3, "is_polar": false, "nearest_neighbours_Å": {"Ca–Ga": 3.06, "Ca–Mg": 3.46}, "neighbours": {"Ca1": "2 Ga at 3.06 and 3.08 Å (63° apart), 2 Mg at 3.46 and 3.60 Å and 8 Ca at 3.71 to 4.01 Å", "Ca2": "2 Ga at 3.21 and 3.23 Å, 3 Mg (1 at 3.48, 1 at 3.72 and 1 at 3.90 Å) and 8 Ca at 3.73 to 4.01 Å", "Mg": "10 Ca at 3.46 to 3.90 Å", "Ga": "8 Ca at 3.06 to 3.23 Å and 2 Ga at 3.22 Å"}, "lowest_mixture_of_other_formulas": [{"formula": "Ca28Ga11", "space_group": "Imm2", "share_of_atoms": 0.591, "formation_energy_eV_per_atom": -0.362, "structure_is_from": "the Materials Project"}, {"formula": "CaMg2", "space_group": "P6_3/mmc", "share_of_atoms": 0.25, "formation_energy_eV_per_atom": -0.131, "structure_is_from": "the Materials Project"}, {"formula": "Ca", "share_of_atoms": 0.159}], "energy_above_that_mixture_meV_per_atom": 71}, "notes_on_the_results": {"notes": ["No moments survive from a start with parallel spins."]}, "run_times": {"relaxation_and_ground_state": ["The learned potential PET-MAD, first guess at the structure, which DFT may not use (12 atoms): 11 s on 4 vCPUs (AMD EPYC).", "r²SCAN single point, 2 runs (12 atoms): 17 s (96 k-points, light settings) and 32 s (24 k-points, spin-polarised) on 4 vCPUs (Intel Xeon).", "r²SCAN single point, 2 runs (12 atoms): 12 s (216 k-points) and 16 s (96 k-points, spin-polarised, light settings) on 16 vCPUs (AMD EPYC).", "r²SCAN relaxation, 2 runs (12 atoms): 15 s (96 k-points, 5 steps) and 21 s (216 k-points, 4 steps) on 16 vCPUs (AMD EPYC).", "r²SCAN single point with band energies (12 atoms, 135 k-points, bands at 200 k-points): 22 s on 16 vCPUs (AMD EPYC).", "Together these used 27 vCPU-minutes."]}}